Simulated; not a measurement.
{"formula": "Y2MgCo2", "space_group": "P4/mbm", "property": "magnetic ground state among collinear orders", "method": {"name": "r²SCAN", "program": "dft", "known_error": "On metals of V to Ni other than oxides and halides in our tests, it told rightly whether a magnet has a net moment or is an antiferromagnet in 82 of 96, made strong magnets' net moments 14% too large on average, and gave moments to 13 of 22 that have no magnetic order. Its competing phases and elements may have used any of our builds. Put on one zero, their energies agreed within 0.13 meV per atom in nine of ten, but about one magnetic run in fifty ended in another state."}, "notes": ["The moments are spins alone, and a site's is that within a sphere whose radius is about 0.4 of its atom's shortest bond.", "r²SCAN puts the magnetic metals Cr, Fe and Co too low in energy beside many of their compounds, so one that has been made can seem unstable, most of all where that element is among its competing phases.", "Plain r²SCAN's moments in the antiferromagnetic metals that we tested were about right where the measured ones are large, but 1 to 2 μB too high where those are about 2 μB or less. Plain r²SCAN also gives moments, small or large, to many metals that have no magnetic order."], "caution": "Some of these results are doubtful; see the notes after them.", "structure": {"cell": {"a": 7.502, "c": 3.725}, "sites": [["Y", "4g", 0.1802, 0.6802, 0], ["Mg", "2b", 0, 0, 0.5], ["Co", "4h", 0.3933, 0.8933, 0.5]], "relaxed_in": "r²SCAN", "starting_structure": "a calculated one from the Alexandria database"}, "values": {"magnetic_order": "antiferromagnetic", "kind_of_order_is_decided_in_this_method": true, "net_moment_μB_per_formula_unit": 0.0, "site_moments_μB": {"Y": [0.06, -0.06], "Co": [1.51, -1.51]}, "list_of_orders": [{"order": "the ground state's order (spins opposed in none of the Co–Co pairs at 2.27 Å, none at 3.74 Å and all at 4.32 Å)", "energy_meV_per_magnetic_atom": -13.3}, {"order": "parallel spins", "energy_meV_per_magnetic_atom": 0}, {"order": "spins opposed in none of the Co–Co pairs at 2.27 Å, none at 3.74 Å and half at 4.32 Å", "energy_meV_per_magnetic_atom": 31}, {"order": "spins opposed in half of the Co–Co pairs at 2.27 Å, none at 3.74 Å and half at 4.32 Å", "energy_meV_per_magnetic_atom": 63}, {"order": "spins opposed in all of the Co–Co pairs at 2.27 Å, none at 3.74 Å and half at 4.32 Å", "energy_meV_per_magnetic_atom": 120}]}, "ground_state": {"method": "r²SCAN", "program": "dft", "energy_above_hull_meV_per_atom": 75}, "notes_on_the_results": {"notes": ["By their coarse meshes of k-points, the list's energies can be several meV off.", "Another structure of this formula, one built by analogy with a form of Y₂Co₂Cd, in space group Cmmm, lies 70 meV per atom below the crystal.", "Spins are parallel out to 3.73 Å, and opposed in all of the Co–Co pairs at 4.32 Å and in none at 4.36 Å. The spins form (100) layers 1.6 to 2.1 Å apart, two up and two down.", "This is the lowest state found from 12 collinear starts. The list's distances and energies, per Co, are from rougher runs with fewer k-points, on the structure relaxed from parallel spins. With the two compared states relaxed and with the full k-points, this state lies 12.6 meV per Co below parallel spins. The list leaves out further states, from +71 up."]}}